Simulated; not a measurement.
{"what": "The least recoil energy that knocks ZnCl₄Ga off a surface, as in sputtering and in the ion step of plasma atomic layer etching", "surface": "bare amorphous InGaZnO₄, then modified (O replaced by 2 Cl: 9 in the cell, or 7.7 per nm²)", "kick": "It's given to the group ZnCl₄Ga, led by its Zn, along the outward normal. All its atoms get the same velocity, whereas a real collision usually hits one. Of a recoil of the Zn alone, only 24% would be the motion of the group as a whole, so its threshold could be quite different.", "series": "Other records change the material, its ending, the modifier, its coverage, the kicked atoms or the angle.", "method": "Born–Oppenheimer molecular dynamics in plane-wave PAW DFT, with r²SCAN in VASP, a cutoff of 400 eV and no dipole correction. It has Γ alone, Gaussian smearing of 0.08 eV, whose free energy it follows, and the PAW files Cl, Ga_d, H, In_d, O and Zn.", "search": "The kicked atoms are given one common velocity, and the rest start still, at 0 K. Velocity Verlet moves them on VASP's forces, with no thermostat and a time step that keeps each move under about 0.1 Å. As bonds stretch, the electrons are solved again from spin-polarised starts, and a lower state is taken. A trial near the threshold then goes back to about where that state became the lower. The energy that it still gains is added to the outward motion of the kicked atoms and their ligands. A trial ends once the leading atom has turned back, or has come clear, with whatever it carries, by 2.5 Å more than the covalent radii's sum and at least 4 Å, or by 0.8 Å less once it's over the whole slab and pulled by under 0.2 eV/Å. One that does neither in 1.6 ps or 700 steps, or that nears the slab's next image, counts as not leaving. One that is clear counts as leaving if it has energy to spare. That is its kinetic energy along the normal, less the binding that remains and the numerical drift of the total energy, of which a hot molecule, or one with atoms that weren't kicked, is charged only its rise's share. The binding comes from the slab and the fragment calculated apart, each neutral and as it stands. Kicks are tried until one that takes it off and one that doesn't lie within 6%. That assumes that a stronger kick never does less, which can fail where the atom runs into others or can take them with it. Where that seemed likely, a weaker kick was tried too.", "limits": "This is one site and one direction, and counts only the first flight. What leaves is taken to be neutral, and the electrons stay in their lowest state that was found. Their total spin is free to change, which a real flight may be too quick for, and would then cost more. There are no vibrations, which would spread the threshold, and no spin–orbit coupling, which would lower it for a heavy open-shell atom. It isn't the ion energy at which sputtering begins, since an ion passes on only part of its energy, and that has to be turned outwards.", "check_against_measurements": "Three thresholds in r²SCAN were checked against electron-beam damage. A threshold's largest part is the energy to free an atom, which was checked by 24 elements' cohesive energies, without zero-point or spin–orbit terms. In r²SCAN those are a mean of 0.36 eV (6%) off, and the differences between elements 0.51 eV (25%), of which 94% have the right sign. The three thresholds meet the marks that were set beforehand, and those differences miss theirs, of 20%. Neither check has a surface of this sort, so it's unchecked.", "slab": "Ga₁₂In₁₂Zn₁₂Cl₁₈H₆O₄₂, over 116 Å². The slab was cut from a glass that the learned potential PET-MAD-S 1.6 quenched from the melt, and that r²SCAN+rVV10 relaxed to zero stress. Its lower part is held, and carries three split water molecules. That potential placed the water, and annealed the slab, and r²SCAN+rVV10 then chose among several forms. Of the surface before its modification: This is one patch of 1.2 nm² of one glass, whose sites differ from each other and from other patches'. The modified layer is the lowest, in r²SCAN+rVV10 in our DFT code, of those that learned potentials proposed after 12,105 trial structures. A plasma leaves a layer that is less ordered, and often thicker. Its lattice is r²SCAN+rVV10's, from our DFT code. Its free atoms were relaxed in r²SCAN in VASP, to a largest force of 0.04 eV/Å.", "threshold_in_r²SCAN": {"eV": 2.42, "between_eV": [2.359, 2.489], "found": "as the middle of those two kicks, to within 2.7%", "the_Zn_leaves_just_above_it_as": "ZnCl₅Ga"}, "the_kicked_atoms": {"about": "In r²SCAN, before the kick. Bonds are judged by distance, up to 1.25 times the covalent radii's sum, but none is counted between a compound's cations, and only one for an H on a non-metal. Bader's charges scatter by about 0.1 e between like atoms.", "kicked_mass_Da": 276.9, "depth_of_the_Zn_under_the_highest_atom_Å": 4.48, "bonds_to_the_rest_Å": {"Zn–Cl": [2.22, 2.33]}, "bonds_within_the_group_Å": {"Zn–Cl": [2.28, 2.28], "Ga–Cl": [2.12, 2.12, 2.3, 2.31]}, "Bader_charges_e": {"the_kicked_Zn": 1.18, "the_whole_group": 0.6, "mean_of_the_atoms_that_hold_it": {"Cl": -0.57}}, "the_slab's_gap_on_these_k_points_eV": 2.17}, "frozen_removal_energy": {"about": "The energy to take the kicked atoms far away with every atom frozen, theirs and the slab's, as single points on the r²SCAN structure. The slab and the free atoms are each neutral, and each the lowest that a few starting spins led to. The other methods start from r²SCAN's electronic states, and only rVV10 has long-range dispersion. Nothing relaxes, so it's more than a desorption energy.", "eV": {"r²SCAN": 4.67, "r²SCAN+rVV10": 5.08, "PBEsol": 4.45, "RPBE": 3.63, "HSE06": 4.75}, "the_methods": "agree that it costs energy", "spread_eV": 1.46, "spread_%_of_r²SCAN's": 31.2, "moments_in_r²SCAN_μB": {"free ZnCl₄Ga": 1, "the slab that is left": 1.0}}, "trials_in_r²SCAN": [{"kick_eV": 2.005, "outcome": "the Zn turned back", "after_fs": 527, "steps_calculated": 177, "highest_rise_of_the_group's_centre_Å": 1.86, "drift_of_the_total_energy_%_of_the_kick": 5.2}, {"kick_eV": 2.359, "outcome": "ZnCl₅Ga hadn't come clear when the time ran out, though any bonds to the slab were stretched far or broken", "after_fs": 1601, "steps_calculated": 535, "highest_rise_of_the_group's_centre_Å": 6.44, "drift_of_the_total_energy_%_of_the_kick": 16.8}, {"kick_eV": 2.489, "outcome": "ZnCl₅Ga leaves", "after_fs": 1052, "steps_calculated": 352, "highest_rise_of_the_group's_centre_Å": 4.88, "kinetic_energy_along_the_normal_eV": 0.36, "binding_that_remains_eV": 0.09, "spare_eV": 0.24, "drift_of_the_total_energy_%_of_the_kick": 8.9}, {"kick_eV": 4.149, "outcome": "ZnCl₅Ga leaves", "after_fs": 509, "steps_calculated": 171, "highest_rise_of_the_group's_centre_Å": 4.63, "kinetic_energy_along_the_normal_eV": 0.98, "binding_that_remains_eV": 0.1, "spare_eV": 0.84, "drift_of_the_total_energy_%_of_the_kick": 3.2}, {"kick_eV": 4.771, "outcome": "ZnCl₅Ga leaves", "after_fs": 533, "steps_calculated": 179, "highest_rise_of_the_group's_centre_Å": 4.97, "drift_of_the_total_energy_%_of_the_kick": 3.8}, {"kick_eV": 6.831, "outcome": "ZnCl₅Ga leaves", "after_fs": 521, "steps_calculated": 175, "drift_of_the_total_energy_%_of_the_kick": 2.5}], "the_slowest_flight_that_left": {"about": "In r²SCAN, after the kick of 2.489 eV. The rise, the kinetic energy and the pull are along the normal, for the centre of mass of the kicked atoms with any ligands that hung on them, less any that have broken away. Their moment is that within the PAW spheres, which hold only part of it.", "columns": ["fs", "rise_Å", "kinetic_energy_eV", "the_cell's_potential_energy_eV", "pull_back_eV_per_Å", "moment_μB"], "rows": [[41.04, 0.52, 1.94, 0.35, 1.66, 0.0], [89.04, 1.01, 1.23, 0.76, 1.12, 0.0], [149.04, 1.51, 0.72, 1.37, 1.51, 0.0], [248.04, 2.01, 0.2, 1.64, 1.07, 0.0], [413.03, 2.51, 0.14, 1.36, 0.25, 0.0], [560.03, 3.01, 0.14, 1.27, 0.47, 0.0], [710.02, 3.5, 0.19, 1.28, 0.31, 0.0], [833.02, 4.0, 0.27, 1.38, -0.08, 0.0], [962.01, 4.5, 0.2, 1.36, -0.58, 0.0]], "hardest_pull_eV_per_Å": 1.7, "at_a_rise_of_Å": 1.57, "as_ZnCl₅Ga_comes_clear": {"angle_from_the_normal_deg": 44, "kinetic_energy_of_its_sideways_motion_eV": 0.34, "kinetic_energy_of_its_rotation_and_vibration_eV": 0.12, "kinetic_energy_of_the_slab_eV": 0.32, "largest_move_of_an_atom_of_the_slab_Å": 1.53}}, "tests_of_the_method": {"The frozen removal energy in r²SCAN on a shifted 2×2 mesh": {"eV": 4.69, "difference_eV": 0.02, "difference_%": 0.5}}, "structure": {"about": "In Å, with atoms counted from 0.", "cell": [[10.829, 0.0, 0.0], [0.318, 10.751, 0.0], [0.0, 0.0, 30.5]], "symbols": ["O", "O", "Zn", "Zn", "O", "In", "In", "O", "O", "O", "Zn", "O", "O", "In", "Ga", "Ga", "O", "O", "O", "O", "O", "Zn", "O", "In", "In", "O", "O", "O", "O", "In", "O", "In", "Zn", "O", "Ga", "Zn", "In", "O", "Zn", "O", "O", "H", "H", "O", "H", "H", "O", "H", "H", "In", "O", "O", "O", "O", "Ga", "O", "O", "Zn", "O", "O", "Ga", "O", "O", "O", "O", "Ga", "Ga", "In", "Zn", "Zn", "In", "In", "Ga", "Ga", "Zn", "O", "Zn", "O", "O", "Ga", "O", "Cl", "Cl", "Cl", "Cl", "Cl", "Cl", "Cl", "Cl", "Cl", "Cl", "Cl", "Cl", "Cl", "Cl", "Cl", "Cl", "Ga", "Ga", "O", "Cl", "Cl"], "positions": [[8.868, 9.608, 3.05], [4.489, 2.702, 5.114], [3.717, 7.121, 3.902], [6.086, 3.032, 4.03], [6.423, 4.947, 3.963], [3.377, 4.463, 5.578], [2.622, 1.39, 5.402], [1.716, 3.176, 5.243], [3.888, 10.652, 4.162], [0.259, 7.92, 5.051], [0.766, 6.134, 4.088], [2.601, 5.678, 4.016], [10.501, 5.272, 5.447], [7.698, 0.346, 4.124], [4.83, 9.322, 5.173], [9.493, 8.29, 4.071], [5.386, 7.717, 4.442], [3.435, 8.628, 6.243], [8.09, 4.944, 6.619], [6.345, 10.305, 5.376], [8.415, 7.617, 5.45], [1.709, 9.127, 5.236], [9.246, 10.39, 5.787], [6.727, 6.307, 5.645], [10.23, 7.105, 6.838], [7.258, 2.042, 5.269], [2.184, 5.177, 7.183], [3.678, 0.929, 7.12], [9.913, 2.411, 6.734], [0.573, 3.853, 6.89], [4.987, 5.459, 6.582], [7.68, 9.351, 6.783], [4.381, 7.154, 7.381], [0.994, 0.127, 5.881], [10.218, 0.599, 6.681], [8.079, 2.971, 6.749], [5.629, 1.426, 6.6], [6.286, 7.765, 7.385], [2.419, 8.978, 7.968], [6.467, 2.804, 7.964], [10.09, 6.826, 2.95], [9.985, 6.903, 2.0], [9.552, 5.044, 5.396], [6.706, 1.677, 2.732], [6.159, 1.301, 2.038], [6.772, 5.285, 3.134], [2.513, 8.651, 3.381], [1.832, 8.44, 2.737], [3.297, 10.146, 3.561], [2.289, 5.552, 9.181], [0.609, 8.394, 7.891], [3.358, 7.429, 8.986], [10.411, 5.502, 8.163], [7.098, 5.69, 9.115], [10.297, 9.202, 9.089], [8.769, 8.283, 8.402], [6.551, 0.068, 8.062], [5.641, 4.534, 8.332], [2.456, 10.415, 9.203], [1.28, 2.489, 8.538], [2.771, 1.327, 8.733], [9.906, 0.204, 8.494], [4.099, 4.594, 9.501], [4.198, 1.817, 9.769], [9.032, 3.585, 9.611], [8.676, 4.994, 8.472], [7.149, 7.522, 9.104], [6.362, 1.316, 9.679], [4.332, 7.753, 10.622], [8.535, 0.682, 12.739], [-2.089, 0.957, 16.182], [10.32, 1.915, 9.631], [4.409, 3.358, 10.834], [8.037, 3.29, 11.194], [5.097, 6.302, 14.108], [8.432, 1.436, 10.928], [1.809, 10.065, 10.961], [6.192, 8.392, 10.408], [10.922, 9.12, 10.793], [14.987, 4.778, 16.677], [6.276, 3.143, 10.791], [10.9, 7.766, 13.957], [13.974, 6.311, 15.278], [15.263, 5.66, 18.584], [-1.595, 2.931, 17.273], [3.596, 3.175, 12.804], [5.406, 0.207, 11.882], [1.232, 12.223, 11.591], [3.119, 8.777, 12.25], [-1.967, 3.923, 13.048], [1.186, 5.502, 11.211], [14.075, 2.879, 16.495], [-2.503, -1.006, 17.334], [6.288, 8.307, 14.088], [5.174, 5.949, 11.916], [-3.826, 1.257, 14.457], [16.964, 4.826, 15.508], [9.95, 8.35, 12.168], [6.823, 9.045, 12.026], [8.545, 9.559, 12.25], [8.761, 6.727, 11.23], [-0.538, 0.571, 14.29]], "held_atoms": [0, 1, 2, 3, 4, 5, 6, 7, 8, 9, 10, 11, 12, 13, 14, 15, 16, 17, 18, 19, 20, 21, 22, 23, 24, 25, 26, 27, 28, 29, 30, 31, 32, 33, 34, 35, 36, 37, 38, 39, 40, 41, 42, 43, 44, 45, 46, 47, 48], "kicked_atoms": [74, 79, 82, 83, 91, 96], "direction_of_the_kick": [0, 0, 1], "moves_of_over_0.2_Å_by_the_end_of_the_trial_at_2.489_eV": {"O 62": [0.13, 0.55, 0.38], "O 63": [0.05, 0.39, -0.21], "Zn 68": [0.04, -0.63, -0.13], "In 70": [-0.82, 0.29, -0.15], "Zn 74": [-0.91, 2.31, 5.38], "Zn 76": [0.15, -0.15, -0.09], "O 77": [-0.15, -0.25, -0.02], "Ga 79": [2.31, 4.18, 4.7], "O 80": [0.07, 0.19, -0.09], "Cl 81": [-0.38, 0.62, 0.17], "Cl 82": [1.38, 3.8, 5.97], "Cl 83": [3.5, 4.52, 1.88], "Cl 84": [-0.95, 0.31, -0.15], "Cl 85": [-0.07, 0.23, -0.06], "Cl 86": [-0.23, -0.06, -0.47], "Cl 87": [-0.07, -0.23, 0.08], "Cl 88": [-0.03, -0.46, -0.22], "Cl 89": [-0.2, 0.4, -0.01], "Cl 90": [-0.25, -0.39, -0.09], "Cl 91": [3.36, 5.18, 6.79], "Cl 92": [-1.4, 0.29, -0.55], "Cl 93": [-0.15, -0.43, -0.51], "Cl 94": [-2.81, 2.62, 6.67], "Cl 95": [-0.38, 0.34, -0.49], "Cl 96": [-0.17, 2.49, 4.32], "Ga 97": [-0.16, 0.3, -0.02], "O 99": [-0.2, 0.24, -0.18], "Cl 101": [-0.4, 0.4, 0.21]}}, "run_times": ["r²SCAN relaxation in VASP (102 atoms): 1,288 s on 32 vCPUs (AMD EPYC).", "single point in VASP (r²SCAN), 8 runs (95 to 102 atoms): 145 to 1,188 s each on 32 vCPUs (AMD EPYC, Intel Xeon).", "single points of a free atom or molecule in VASP, in several spin states (r²SCAN), 5 runs (6 to 7 atoms): 117 to 836 s each on 16 vCPUs (AMD EPYC, Intel Xeon).", "a leg of a r²SCAN trajectory in VASP, 22 runs (102 atoms): 282 to 5,026 s each on 32 vCPUs (AMD EPYC, Intel Xeon).", "single points in VASP (r²SCAN, r²SCAN+rVV10, PBEsol, RPBE), 2 runs (96 to 102 atoms): 243 to 497 s each on 32 vCPUs (AMD EPYC).", "single points of a free atom or molecule in VASP, in several spin states (r²SCAN, r²SCAN+rVV10, PBEsol, RPBE) (6 atoms): 202 s on 16 vCPUs (AMD EPYC).", "r²SCAN single point in VASP, with Bader's charges by critic2 (102 atoms): 131 s on 32 vCPUs (Intel Xeon).", "single points in VASP (r²SCAN, HSE06), 2 runs (96 to 102 atoms): 710 to 1,381 s each on 32 vCPUs (Intel Xeon).", "single points of a free atom or molecule in VASP, in several spin states (r²SCAN, HSE06) (6 atoms): 230 s on 16 vCPUs (Intel Xeon)."]}